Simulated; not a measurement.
{"material": "amorphous Si₇₄B₂₆ oxide", "family": "silicate glasses and oxynitrides", "design": {"base": "Si", "second": "B", "second_percent": 26, "third": null, "third_percent": 0, "fourth": null, "fourth_percent": 0, "nitrogen": 0}, "nominal_atomic_percent": {"B": 9.06, "O": 65.16, "Si": 25.78}, "method": "One cell of this glass, which learned potentials quenched from the melt and DFT then relaxed. One cell's values scatter about the glass's. Springs kept the hot anions from pairing. So fast a quench leaves more disorder than a real glass has, and the composition may really crystallise or unmix. VASP then calculated the cells in r²SCAN+rVV10 at one k-point, without spin. A cell counts as relaxed if no force is over 0.15 eV/Å. A learned potential proposes how the ions follow a strain or a field, and directions in which it slides are pinned. That can leave one cell's modulus a fifth too high. The moduli are Voigt's averages, an upper bound. Neighbours are counted within 1.32 times the cation's usual distance to its three nearest anions, and their means are over the cations. The mean bond length averages each kind of bond's median. The formation energy is from the elements' crystals and molecules, whose runs had their own cutoff and k-meshes, with no correction. The electrons' responses are plain r²SCAN's. The spectrum is of independent electrons on a finer mesh, with the empty bands raised by HSE06's shift. Tauc's line is fitted where α is 30,000 to 200,000 per cm, and no gap is given where it ends well below the cells' lowest transitions. The index is at 633 nm, from ε∞ in a finite field, with that spectrum's dispersion.", "check_against_measurements": {"summary": "Against measurements on dense films and bulk glasses of oxides and oxynitrides, this method's mean error, and its root-mean-square error in a change, were: density 1% low and 5% (45 cases); Young's modulus 18% low and 21% (29 cases); index 1% high and 3% (34 cases); dielectric constant κ 3% low and 37% (76 cases); Tauc gap 13% low and 23% (31 cases, and 1 with no value). Over amorphous materials of all sorts, they were 1% high and 2% for 50 bond lengths, and 1% high and 13% for 53 coordination numbers. No formation energy or thermal conductivity was compared.", "properties": {"density": {"bar": "met", "least_change_taken_as_resolved": "12%"}, "Young's modulus": {"bar": "missed, with an error in a change of 21% (23% among films), against a bar of 11% and 64% for predicting no change", "least_change_taken_as_resolved": "26%"}, "refractive index": {"bar": "missed, with an error in a change of 4.1% among films, against a bar of 3.5% and 19% for predicting no change", "least_change_taken_as_resolved": "7%"}, "dielectric constant κ": {"bar": "missed, with an error in a change of 37% (45% among films), against a bar of 15% and 90% for predicting no change", "least_change_taken_as_resolved": "45%"}, "Tauc gap": {"bar": "missed, with an error in a change of 23%, against a bar of 9% and 39% for predicting no change", "least_change_taken_as_resolved": "26%"}, "mean bond length": {"bar": "missed, with an error in a change of 2.7% among films, against a bar of 2% and 22% for predicting no change", "least_change_taken_as_resolved": "4%"}, "mean coordination number": {"bar": "missed, with an error in a change of 13% (15% among films), against a bar of 10% and 69% for predicting no change", "least_change_taken_as_resolved": "17%"}}}, "atoms_in_the_cell": {"B": 8, "O": 64, "Si": 26}, "density_g_per_cm3": 2.275, "youngs_modulus_gpa": 74.797, "mean_coordination": 3.794, "mean_bond_length_angstrom": 1.571, "formation_energy_ev_per_atom": -2.851, "static_dielectric_constant": 3.998, "refractive_index": 1.488, "tauc_gap_ev": 7.733, "bulk_modulus_gpa": 51.136, "shear_modulus_gpa": 29.771, "electronic_dielectric_constant": 2.191, "hse06_gap_between_levels_at_gamma_ev": 6.483, "failures": [], "structure_from_the_learned_potential": {"cubic_cell_side_angstrom": 11.04, "positions_angstrom": {"B": [[6.811, 3.202, 9.49], [7.056, 9.158, 7.963], [2.678, 2.736, 8.086], [10.315, 2.098, 0.584], [1.966, 4.896, 3.493], [6.654, 8.883, 4.46], [4.046, 4.891, 7.347], [10.518, 5.672, 3.138]], "O": [[10.491, 7.524, 6.937], [2.977, 3.41, 9.236], [7.728, 5.049, 3.882], [8.832, 5.496, 6.788], [3.239, 1.519, 7.91], [4.762, 0.444, 3.773], [9.784, 4.551, 2.433], [3.048, 5.09, 2.71], [2.681, 8.011, 7.422], [4.376, 2.86, 2.31], [4.187, 0.42, 1.284], [10.868, 1.174, 5.712], [9.307, 1.307, 1.032], [8.043, 5.178, 0.508], [7.513, 7.801, 4.566], [1.456, 10.353, 1.346], [4.933, 0.541, 9.907], [1.539, 10.218, 6.317], [5.501, 8.834, 3.723], [3.91, 7.954, 9.867], [10.007, 9.699, 5.638], [8.104, 8.545, 7.316], [1.796, 3.183, 7.137], [5.609, 9.436, 0.199], [10.388, 7.957, 10.014], [10.521, 5.597, 8.751], [0.574, 10.524, 3.845], [5.676, 3.807, 10.195], [10.222, 9.82, 8.169], [4.37, 5.394, 8.586], [6.721, 10.442, 7.655], [5.633, 5.134, 1.842], [9.713, 6.66, 3.577], [9.21, 2.825, 4.417], [3.617, 10.171, 8.166], [3.607, 4.661, 0.272], [1.535, 9.135, 9.392], [6.906, 10.05, 5.109], [1.999, 4.1, 4.594], [5.75, 1.328, 6.133], [7.712, 4.189, 8.841], [0.578, 1.734, 0.602], [1.67, 6.62, 9.635], [7.68, 2.893, 2.192], [6.287, 2.33, 8.441], [10.037, 3.358, 0.109], [2.409, 1.159, 2.984], [4.583, 3.728, 6.823], [7.566, 2.468, 10.483], [2.328, 0.526, 10.143], [0.799, 5.608, 3.2], [6.053, 6.869, 10.92], [0.376, 5.227, 6.243], [10.841, 10.642, 10.468], [4.028, 9.65, 5.682], [9.484, 3.013, 7.071], [7.078, 3.623, 6.3], [3.009, 5.435, 6.642], [6.726, 0.616, 1.032], [7.434, 7.006, 2.138], [10.694, 5.832, 0.324], [6.35, 8.446, 8.875], [2.986, 9.606, 3.298], [8.312, 0.903, 6.052]], "Si": [[7.761, 1.847, 0.87], [3.989, 1.316, 2.613], [5.47, 8.197, 10.202], [10.323, 5.949, 7.175], [1.104, 0.283, 0.109], [9.568, 4.748, 0.689], [1.833, 10.667, 2.868], [4.185, 4.403, 1.767], [5.878, 2.733, 6.957], [6.893, 0.176, 6.235], [5.403, 11.036, 0.316], [8.466, 3.718, 3.324], [9.471, 1.985, 5.828], [3.548, 0.448, 9.082], [6.738, 6.019, 1.045], [2.922, 9.532, 6.852], [9.642, 8.889, 6.981], [0.078, 6.506, 9.942], [8.046, 6.641, 3.582], [1.791, 4.47, 6.167], [10.984, 9.377, 9.509], [2.528, 7.889, 9.051], [4.208, 4.31, 9.837], [0.253, 10.671, 5.418], [8.248, 4.08, 7.343], [4.343, 9.927, 4.116]]}}, "structure_relaxed_by_dft": {"cubic_cell_side_angstrom": 11.035, "positions_angstrom": {"B": [[6.807, 3.199, 9.489], [7.043, 9.156, 7.96], [2.669, 2.735, 8.091], [10.326, 2.1, 0.582], [1.975, 4.893, 3.498], [6.654, 8.876, 4.455], [4.039, 4.906, 7.357], [10.519, 5.666, 3.136]], "O": [[10.488, 7.525, 6.941], [2.97, 3.41, 9.242], [7.724, 5.051, 3.886], [8.825, 5.495, 6.77], [3.256, 1.527, 7.909], [4.766, 0.438, 3.765], [9.772, 4.55, 2.431], [3.073, 5.096, 2.736], [2.684, 7.998, 7.415], [4.382, 2.861, 2.312], [4.19, 0.426, 1.277], [10.859, 1.162, 5.721], [9.314, 1.308, 1.029], [8.039, 5.17, 0.501], [7.514, 7.795, 4.573], [1.463, 10.343, 1.334], [4.945, 0.532, 9.896], [1.536, 10.199, 6.303], [5.504, 8.825, 3.707], [3.9, 7.953, 9.868], [9.996, 9.687, 5.622], [8.096, 8.548, 7.315], [1.788, 3.186, 7.144], [5.603, 9.425, 0.206], [10.374, 7.961, 10.002], [10.503, 5.596, 8.75], [0.568, 10.522, 3.831], [5.661, 3.793, 10.187], [10.211, 9.826, 8.157], [4.348, 5.41, 8.603], [6.708, 10.442, 7.649], [5.645, 5.133, 1.847], [9.718, 6.651, 3.587], [9.224, 2.836, 4.424], [3.612, 10.166, 8.152], [3.605, 4.669, 0.288], [1.528, 9.13, 9.374], [6.893, 10.044, 5.112], [1.996, 4.088, 4.598], [5.732, 1.33, 6.125], [7.698, 4.2, 8.835], [0.598, 1.737, 0.603], [1.661, 6.615, 9.631], [7.682, 2.88, 2.205], [6.294, 2.318, 8.434], [10.044, 3.362, 0.113], [2.412, 1.154, 2.978], [4.584, 3.738, 6.853], [7.57, 2.478, 10.486], [2.336, 0.521, 10.128], [0.801, 5.577, 3.185], [6.049, 6.863, 10.915], [0.372, 5.227, 6.241], [10.84, 10.649, 10.455], [4.034, 9.639, 5.674], [9.474, 3.012, 7.077], [7.068, 3.62, 6.295], [3.002, 5.435, 6.64], [6.734, 0.61, 1.024], [7.452, 7.005, 2.133], [10.682, 5.843, 0.334], [6.335, 8.446, 8.872], [2.984, 9.596, 3.294], [8.296, 0.914, 6.042]], "Si": [[7.765, 1.846, 0.875], [3.991, 1.318, 2.61], [5.462, 8.189, 10.2], [10.314, 5.949, 7.171], [1.113, 0.285, 0.102], [9.566, 4.748, 0.691], [1.832, 10.657, 2.86], [4.192, 4.409, 1.78], [5.867, 2.729, 6.955], [6.881, 0.18, 6.228], [5.408, 11.027, 0.315], [8.463, 3.717, 3.332], [9.469, 1.984, 5.83], [3.56, 0.445, 9.072], [6.742, 6.02, 1.045], [2.921, 9.519, 6.838], [9.631, 8.888, 6.971], [0.068, 6.506, 9.941], [8.05, 6.642, 3.586], [1.786, 4.466, 6.165], [10.973, 9.381, 9.496], [2.523, 7.88, 9.046], [4.194, 4.315, 9.846], [0.248, 10.658, 5.406], [8.238, 4.083, 7.337], [4.345, 9.916, 4.106]]}}, "run_times": ["melt and quench on the learned potential PET-MAD-S 1.6 (with VASP's single points, to correct its pressure) (103 atoms): 7,369 s on 4 vCPUs (AMD EPYC).", "r²SCAN+rVV10 relaxation in VASP, 6 runs (98 to 103 atoms): 194 to 592 s each on 16 vCPUs (AMD EPYC, Intel Xeon).", "r²SCAN response to a field in VASP, 4 runs (98 to 103 atoms): 655 to 1,531 s each on 16 vCPUs (AMD EPYC, Intel Xeon).", "r²SCAN response to a field in VASP (again, by damped steps, as the Born charges had missed their sum rule), 2 runs (98 to 103 atoms): 1,503 to 2,003 s each on 16 vCPUs (AMD EPYC, Intel Xeon).", "r²SCAN+rVV10 force constants in VASP, 4 runs (98 to 103 atoms): 421 to 739 s each on 16 vCPUs (AMD EPYC, Intel Xeon).", "r²SCAN+rVV10 elastic constants in VASP, 6 runs (98 to 103 atoms): 562 to 1,104 s each on 16 vCPUs (AMD EPYC, Intel Xeon).", "HSE06 levels in VASP, 4 runs (98 to 103 atoms): 85 to 225 s each on 16 vCPUs (AMD EPYC).", "r²SCAN optical spectrum in VASP, 4 runs (98 to 103 atoms): 430 to 717 s each on 16 vCPUs (AMD EPYC, Intel Xeon).", "melt and quench on the learned potential PET-MAD-S 1.6, 5 runs (98 to 103 atoms): 2,999 to 7,199 s each on 4 vCPUs (AMD EPYC, Intel Xeon)."]}